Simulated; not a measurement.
{"formula": "Ca2GaBiAs", "space_group": "P2_1/m", "property": "orbital make-up of the electronic states", "method": {"name": "r²SCAN+rVV10, with Löwdin's projections of the states", "program": "our DFT code", "known_error": "In our tests on 61 crystals, our DFT code and VASP agreed within 0.05 eV on a centre and 1 point on a share nine times in ten, but another choice of orbitals often changes a share by 10 to 60% of itself, and typically moves a centre by 0.1 eV, or by 0.3 for an early metal's d and 0.7 for a metal's p."}, "notes": ["Our DFT code projects the states on free atoms' orbitals, made orthogonal by Löwdin's method, and our own script averages over energy, so counts and shares are approximate.", "A shell's centre is the mean energy of the middle 80% of its filled states, over all its element's atoms, and its marks are the means around their 10% and 90% points. Its count includes its share of the bonds, so a formally empty shell has one too.", "Energies are from the Fermi level, and states are counted down to −17 eV. A shell may have gaps between its marks, so its centre is a mean and needn't be a level. Weight in a distant band can pull a mark far out, and the centre too.", "Densities of states are of both spins, and are converged to about 5%, except beside narrow peaks and in dips. Those at the Fermi level are averaged over about 0.1 eV, so beside a steep edge they take in its tail.", "The rest of the states lies in shells that aren't named, such as most elements' outer s, or in no orbital, as between the atoms. Most metals' empty p shells aren't projected on, so their neighbours' counts and shares take in part of that weight.", "The empty d shell of Ca is projected on for the shares, and not for the counts.", "The d shell of Ca is wide enough to take in part of the neighbours' states, so its weight at the Fermi level can be too high.", "These states are calculated without spin–orbit coupling, which would split Bi 6p."], "values": {"filled_shells": {"Ga 4s": {"electrons_per_atom": 1.3, "centre_eV": -6.74, "lower_mark_eV": -11.4, "upper_mark_eV": -3.2}, "Ga 4p": {"electrons_per_atom": 2.4, "centre_eV": null, "lower_mark_eV": null, "upper_mark_eV": -0.5}, "Bi 6s": {"electrons_per_atom": 1.7, "centre_eV": -11.03, "lower_mark_eV": -11.7, "upper_mark_eV": -7.2}, "Bi 6p": {"electrons_per_atom": 3.9, "centre_eV": -2.4, "lower_mark_eV": -5.2, "upper_mark_eV": -1.0}, "As 4s": {"electrons_per_atom": 1.7, "centre_eV": -10.67, "lower_mark_eV": -11.4, "upper_mark_eV": -6.9}, "As 4p": {"electrons_per_atom": 4.5, "centre_eV": -2.41, "lower_mark_eV": -4.5, "upper_mark_eV": -1.1}}, "states_at_the_fermi_level_per_eV_per_atom": 0.41, "mean_states_per_eV_per_atom_in_ranges_from_the_fermi_level": {"−1.5 to 0 eV": 0.36, "−0.3 to 0 eV": 0.4, "0 to 0.3 eV": 0.28, "0 to 1.5 eV": 0.25}, "shares_at_the_fermi_level_percent": {"Ca 3d": 27, "Ga 4p": 24, "Bi 6p": 22, "As 4p": 12, "Ga 4s": 5, "Bi 6s": 1, "the rest": 8}, "states_at_the_fermi_level_per_eV_per_atom_of_its_element": {"Ca 3d": 0.28, "Ga 4s": 0.11, "Ga 4p": 0.5, "Bi 6s": 0.029, "Bi 6p": 0.45, "As 4s": 0.006, "As 4p": 0.24}}, "structure": {"cell": {"a": 7.185, "b": 4.336, "c": 9.463, "beta": 106.24}, "sites": [["Ca", "2e", 0.2302, 0.25, 0.4894], ["Ca", "2e", 0.2329, 0.25, 0.8954], ["Ga", "2e", 0.4931, 0.25, 0.2865], ["Bi", "2e", 0.7362, 0.25, 0.8263], ["As", "2e", 0.8344, 0.25, 0.3137]], "relaxed_in": "r²SCAN+rVV10", "starting_structure": "a calculated one from the Alexandria database"}, "ground_state": {"method": "r²SCAN+rVV10", "program": "our DFT code", "energy_above_hull_meV_per_atom": 117, "magnetic_order": "none"}, "notes_on_the_results": {"notes": ["Part of Ga 4p lies far down, among the s bands, which pull its lower mark down to −10.9 eV, and can pull its centre too, which comes out at −3.45 eV, so neither is given as a value.", "Within 1.5 eV of the Fermi level the density of states, per eV and atom and averaged over about 0.1 eV, is highest (0.94) at the lower end of that range. Within 1.5 eV of the Fermi level it is lowest (0.085) at −0.80 eV."]}, "run_times": {"this_property": ["Our DFT code, r²SCAN+rVV10 single point with density of states, 2 runs (10 atoms, 160 k-points, 1,200-point k-mesh for the density of states): 79 to 83 s each on 16 vCPUs (Intel Xeon).", "Of these, the runs added for the analysis of the shells (methods run: r²SCAN+rVV10) used 22 vCPU-minutes.", "Of these, the runs added for the analysis of the Fermi level (methods run: r²SCAN+rVV10) used 21 vCPU-minutes.", "A calculation may also rest on runs that weren't added for it."]}}